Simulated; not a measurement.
{"formula": "Rh2Ir3Cu", "space_group": "C2/c", "property": "optical response and colour of a metal", "method": {"name": "r²SCAN", "program": "dft", "known_error": "In our tests on 21 metals, its reflectance near 633 nm missed the measured one by 4 percentage points in the median, but by 19 to 28 in copper, TiN and AuAl₂, and in an earlier test by 38 in VN."}, "notes": ["The spectrum is that of independent particles, without local fields or spin–orbit coupling. The free electrons' damping isn't calculated, but taken as 0.1 eV. The transitions between bands are smeared by 0.1 eV, and their lifetimes, which would smooth peaks and dips, are left out.", "A reflectance is a flat surface's at normal incidence, and the colour is that of its mirror reflection in daylight. They and ε are means over polarisations. The film is free-standing and has that mean ε, and the sunlight is AM1.5G. The sphere is far smaller than the wavelength, and a value for a range is a mean over photon energy.", "The lowest plasmon is taken as the first energy at which ε₁ rises through zero with an ε₂ under 2, or under 5 if that zero is sharp."], "structure": {"cell": {"a": 13.178, "b": 5.372, "c": 4.655, "beta": 90.14}, "sites": [["Rh", "8f", 0.1666, 0.1261, 0.0831], ["Ir", "4e", 0, 0.3917, 0.25], ["Ir", "8f", 0.1658, 0.375, 0.5777], ["Cu", "4e", 0, 0.8898, 0.25]], "relaxed_in": "r²SCAN", "starting_structure": "a calculated one from the Alexandria database"}, "values": {"unscreened_plasma_energy_of_free_electrons_eV": 4.09, "least_unscreened_plasma_energy_over_polarisations_eV": 3.37, "polarisation_of_plasmon_and_onset": "in the direction in which the crystal conducts best", "lowest_plasmon_eV": null, "interband_onset_eV": null, "reflectance_percent": {"450 nm": 73, "550 nm": 77, "633 nm": 79, "650 nm": 79}, "permittivity_at_633_nm": {"ε1": -30, "ε2": 34}, "interband_ε2": {"0.5 eV": 241, "0.75 eV": 151, "1 eV": 108, "1.25 eV": 79, "1.5 eV": 58, "2 eV": 33, "3 eV": 17, "5 eV": 5.5}, "plasmonic_quality_−ε1/ε2_at_633_nm": 0.89, "colour_CIELAB": {"L*": 90, "a*": 0, "b*": 3, "C*": 3}, "sunlight_absorbed_by_an_opaque_piece_percent": 21, "daylight_through_a_10_nm_film_percent": 11, "width_of_hyperbolic_range_eV": 0.0, "absorption_of_a_small_sphere_in_water_um2_per_um3": {"400 to 700 nm": 7.9, "700 to 1350 nm": 1.6}, "mean_interband_ε2_from_800_to_2500_nm": 117}, "ground_state": {"method": "r²SCAN", "program": "dft", "energy_above_hull_meV_per_atom": 59, "magnetic_order": "none"}, "notes_on_the_results": {"notes": ["The free electrons' plasma energy is 4.09 eV (4.7 along b, 4.1 at 5° from c and 3.4 nearly perpendicular to the bc plane). The plasmon is given for light polarised in the direction in which the crystal conducts best. That polarisation's ε₁ first rises through zero at 8.64 eV, but with an ε₂ of 3.1 that is too damped to count as a plasmon. With such a loss a zero counts only if its width is under a fifth of its energy, and this one's width is 8.47 eV. That polarisation has no plasmon up to 24 eV.", "For light polarised in the direction in which the crystal conducts best, the ε₂ of the transitions between bands is already over 1 at 0.3 eV, the lowest energy that is looked at, so no onset is given.", "The absorption of a small sphere of it in water has no strong, clear peak between 0.5 and 5 eV, but rises to 77 μm² per μm³ by 5 eV. The sphere's plasmon needs ε₁ near −3.5 and a small ε₂."]}, "run_times": {"this_property": ["r²SCAN single point with independent-particle optics (12 atoms, 384 k-points, 209 bands, k·p interpolation between the k-points): 2.6 min on 16 vCPUs (Intel Xeon)."]}}